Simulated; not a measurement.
{"formula": "ScMn6Ge6", "space_group": "P6/mmm", "property": "relaxed structure and formation energy", "method": {"name": "r²SCAN", "program": "dft", "known_error": "On magnetic metals in our tests, it missed measured formation enthalpies by 0.08 eV per atom and volumes by 2% on average. Its competing phases and elements may have used one too. Put on one zero, their energies agreed within 0.13 meV per atom in nine of ten, but about one magnetic run in fifty ended in another state."}, "notes": ["A learned potential took the relaxation's first steps, and DFT finished it. No distortion of lower symmetry was looked for, except any that an order of spins or orbitals brings, so the crystal may be unstable against one.", "The hull is built from a list of measured and predicted phases of these elements, in the same method. Most of those were relaxed by a learned potential and then loosely by DFT, which in a few left the potential's cell as it was.", "In our tests the cohesive energies of 22 transition metals missed by 0.4 eV per atom on average, and a compound carries its elements' errors in proportion.", "The states at the Fermi level are averaged over about 0.1 eV.", "A label such as Ge1 counts that element's sites, in the structure's order.", "Our list of phases has no other structure of this formula, so none was compared.", "r²SCAN can give a metal moments that are too large, or that the real one lacks, and can choose the wrong order."], "structure": {"cell": {"a": 5.125, "c": 8.086}, "sites": [["Sc", "1a", 0, 0, 0], ["Mn", "6i", 0.5, 0, 0.2502], ["Ge", "2c", "1/3", "2/3", 0], ["Ge", "2d", "1/3", "2/3", 0.5], ["Ge", "2e", 0, 0, 0.3388]], "relaxed_in": "r²SCAN", "before_relaxation": {"source": "a measured one from the Crystallography Open Database", "space_group": "P6/mmm", "cell": {"a": 5.161, "c": 8.076}, "sites": [["Sc", "1a", 0, 0, 0], ["Mn", "6i", 0.5, 0, 0.248], ["Ge", "2c", "1/3", "2/3", 0], ["Ge", "2d", "1/3", "2/3", 0.5], ["Ge", "2e", 0, 0, 0.334]]}}, "values": {"formation_energy_eV_per_atom": -0.286, "energy_above_hull_meV_per_atom": 3, "cohesive_energy_eV_per_atom": 3.88, "band_gap_eV": 0.0, "states_at_fermi_level_per_eV_per_atom": 0.23, "unenhanced_sommerfeld_coefficient_mJ_per_K2_per_mol_of_atoms": 0.55, "density_g_per_cm3": 7.32, "volume_Å3_per_atom": 14.15, "magnetic_order": "antiferromagnetic", "kind_of_order_is_decided_in_this_method": true, "net_moment_μB_per_formula_unit": 0.0, "dimensions_of_bonding": 3, "is_polar": false, "nearest_neighbours_Å": {"Mn–Ge": 2.5, "Ge–Ge": 2.61, "Sc–Ge": 2.74}, "neighbours": {"Sc": "8 Ge (2 at 2.74 and 6 at 2.96 Å) and 12 Mn at 3.26 Å", "Mn": "6 Ge (2 at 2.50, 2 at 2.51 and 2 at 2.66 Å), 4 Mn at 2.56 Å and 2 Sc at 3.26 Å [distorted icosahedron]", "Ge1": "6 Mn at 2.51 Å, 3 Sc at 2.96 Å and 3 Ge at 2.96 Å", "Ge2": "6 Mn at 2.50 Å and 3 Ge at 2.96 Å", "Ge3": "1 Ge at 2.61 Å, 6 Mn at 2.66 Å and 1 Sc at 2.74 Å"}, "lowest_mixture_of_other_formulas": [{"formula": "Mn5Ge3", "space_group": "P6_3/mcm", "share_of_atoms": 0.615, "formation_energy_eV_per_atom": -0.193, "structure_is_from": "the Materials Project"}, {"formula": "ScMnGe2", "space_group": "Pbam", "share_of_atoms": 0.308, "formation_energy_eV_per_atom": -0.553, "structure_is_from": "the Materials Project"}, {"formula": "Ge", "share_of_atoms": 0.077}], "energy_above_that_mixture_meV_per_atom": 3}, "measured": ["Measured at an unlisted temperature: a = 5.161 Å and c = 8.076 Å (Mazet et al., Solid State Communications 110, 407, 1999; COD 1521310). The relaxed volume is 1.3% smaller. In the measured cell, the relaxed fractional coordinates put every atom within 0.04 Å of its measured place.", "The measured magnetic order is antiferromagnetic, in an incommensurate double cone, at 1.5 K, by neutron diffraction, on a powder (Schobinger-Papamantellos et al., Journal of Magnetism and Magnetic Materials, 2014).", "The measured ordered moment of its Mn atoms is 2.12 μB, at 1.5 K, by neutron diffraction, on a powder (Schobinger-Papamantellos et al., Journal of Magnetism and Magnetic Materials, 2014).", "The measured Néel temperature is 516 K, by magnetic measurements (quoted by Schobinger-Papamantellos et al., Journal of Magnetism and Magnetic Materials, 2014).", "A real order can be non-collinear, or repeat over a longer distance than any of the few arrangements that are calculated.", "An ordered moment that is measured by neutrons includes the orbital part, and in an antiferromagnet is lowered by zero-point fluctuations of the spins, while a calculated one is the spin within a sphere.", "Measured: volume 14.33 Å³/atom (diffraction)."], "notes_on_the_results": {"notes": ["The formation energy is relative to hcp Sc (ferromagnetic in r²SCAN, unlike the real metal; the moments lower it by about 40 meV per atom), antiferromagnetic δ-Mn (lower in r²SCAN than its usual form) and diamond Ge.", "The relaxed crystal is itself among the listed phases, one from the Materials Project, and the Materials Project or the COD lists a sample in its space group."]}, "run_times": {"relaxation_and_ground_state": ["r²SCAN single point, 4 runs (13 atoms, spin-polarised): from 26 s (75 k-points) to 71 s (384 k-points, light settings) on 4 vCPUs (Intel Xeon), summing to 3.0 min.", "r²SCAN relaxation, 2 runs (13 atoms, 320 k-points, spin-polarised): 19 s (5 steps) and 4.3 min (11 steps) on 16 vCPUs (AMD EPYC).", "r²SCAN relaxation, 2 runs (spin-polarised): 39 s (13 atoms, 320 k-points, 6 steps) and 58 s (26 atoms, 192 k-points, 5 steps) on 4 vCPUs (AMD EPYC 9R45).", "r²SCAN single point, 10 runs: from 9 s (13 atoms, 320 k-points, spin-polarised, light settings) to 2.0 min (13 atoms, 600 k-points, spin-polarised) on 4 vCPUs, summing to 7.2 min.", "r²SCAN single point, 12 runs (spin-polarised): from 8 s (13 atoms, 320 k-points, light settings) to 41 s (26 atoms, 256 k-points, light settings) on 16 vCPUs (AMD EPYC), summing to 3.4 min.", "r²SCAN single point (26 atoms, 192 k-points, spin-polarised, light settings): 3 s on one H100 GPU.", "r²SCAN single point with band energies (26 atoms, 300 k-points, bands at 78 k-points, spin-polarised): 4 s on one H100 GPU.", "Together these used 2.9 vCPU-hours and 7 s of an H100."]}}